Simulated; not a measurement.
{"formula": "SrSb2", "space_group": "P2_1/m", "property": "phonon-limited electrical resistivity", "method": {"name": "An attempt at harmonic phonons and their coupling to the electrons by linear response in PBEsol, with spin–orbit coupling, and then at the Boltzmann equation, whose result our own script scales to the converged plasma energy", "program": "dft"}, "notes": ["The DFT code relaxed the crystal again in PBEsol, where its volume is 4.9% smaller and its cell's proportions change by 5%. Linear response gave its harmonic phonons and their coupling to the electrons, with spin–orbit coupling, on a mesh that stands for a supercell 11 Å wide. The electrons' smearing of 0.4 eV, with which the phonons were calculated, can hide a weak charge-density wave. For the sums over the Fermi surface, the phonons and their coupling were interpolated onto a much denser mesh.", "The second relaxation and the linear response have no dispersion forces.", "The second relaxation has no spin–orbit coupling.", "It's in PBEsol since we don't run r²SCAN's linear response with spin–orbit coupling."], "caution": "Some of these results are doubtful; see the notes after them.", "structure": {"cell": {"a": 4.908, "b": 4.296, "c": 9.224, "beta": 100.86}, "sites": [["Sr", "2e", 0.1016, 0.25, 0.2145], ["Sb", "2e", 0.4371, 0.25, 0.8909], ["Sb", "2e", 0.6883, 0.25, 0.4808]], "relaxed_in": "r²SCAN+rVV10", "starting_structure": "a calculated one from the Materials Project"}, "values": {"resistivity_300K_microohm_cm": null}, "ground_state": {"method": "r²SCAN+rVV10", "program": "dft", "energy_above_hull_meV_per_atom": 0, "magnetic_order": "none"}, "notes_on_the_results": {"notes": ["No value is given. The run for the linear response has 7.3 times as many states at the Fermi level as the ground state's, so its coupling could be that of another state. Relaxed again, its volume is 4.9% smaller and its cell's proportions change by 5%.", "The run's numbers follow all the same. They may be far off.", "By the Boltzmann equation, phonons give a perfect crystal 111 μΩ cm at 300 K, as the inverse of its mean conductivity. Its principal values are 72.2 at 2° to a, 89.7 along b and 498 at 15° to c.", "Carriers, in PBEsol: a plasma energy of 2.00 eV, 0.23 states per eV per atom at the Fermi level, and a root mean square speed of 0.45 × 10⁶ m/s. The plasma energy is a root mean square over directions. Its principal values are 0.903 at 15° to c, 2.15 along b and 2.56 at 2° to a.", "Scattering: λ = 0.43, and λ_tr = 0.44 with each collision counted by how much it turns the current. Half of λ_tr comes from phonons under 7.6 meV. The lifetime, by Drude's formula, is 11.0 fs.", "In μΩ cm, the resistivity is 1207 λ_tr over the square of the plasma energy in eV, times 0.99 for how fully 300 K excites the phonons, and times 0.84 for the rest: the current favours the states that scatter least, and the bands change within kT of the Fermi level. With only the temperature and the phonons' excitation changed, as in Ziman's formula, it rises by 0.341% per K at 300 K, and falls to 24.4 μΩ cm at 77 K, where that formula errs high. Half of the resistivity at 77 K comes from phonons under 7.0 meV.", "The mean free path, weighted by the current, is 6.04 nm. A square wire 8 nm wide along a, the best of three directions at right angles, would have 113 μΩ cm, if its walls scatter every electron diffusely. Wires in other directions may differ: in our two tests on cubic metals, they gave up to 7% more in NiAl, and about twice as much in ReO₃.", "By Drude's formula, the resistivity is scaled from the plasma energy on the Fermi surface's mesh to the converged one. The mean free path isn't scaled, and its change with the mesh isn't given. With an eighth of the points on the mesh for the Fermi surface, the resistivity comes out 1% higher, and the wire's differs by 1%. The full mesh's density of states is within 3% of the converged one. The phonons' own mesh wasn't refined. The phonons were calculated directly at none of the wavevectors that would double the primitive cell, so an instability there could be missed.", "The remaining notes are on the crystal's structure and ground state.", "Learned potentials relaxed some other structures of this formula and put them higher, and DFT didn't calculate them, so one may still be lower.", "The ground state's bands, in r²SCAN+rVV10, touch or overlap only slightly, and that functional can close a real gap."], "on_the_method": {"known_error": "In our tests on 16 heavy metals it gave 0.6 to 1.3 times the measured resistivities, and typically 0.85 times. Those runs had passed the checks that this one failed."}}, "run_times": {"this_property": ["PBEsol single point, 2 runs (6 atoms): 4 s (48 k-points) and 12 s (480 k-points) on 4 vCPUs.", "PBEsol relaxation (6 atoms, 216 k-points, 7 steps): 14 s on 4 vCPUs (Intel Xeon).", "PBEsol+SOC DFPT electron–phonon coupling with its ground state, Boltzmann resistivity and Eliashberg equations (6 atoms, 243 k-points, 9-point q-mesh, 4,608-point fine k- and q-mesh): 86 min on 60 vCPUs (Intel Xeon).", "Together these used 86 vCPU-hours."]}}